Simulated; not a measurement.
{"formula": "YPtGa", "space_group": "Pnma", "property": "orbital make-up of the electronic states", "method": {"name": "r²SCAN, with Löwdin's projections of the states", "program": "our DFT code", "known_error": "In our tests on 61 crystals, our DFT code and VASP agreed within 0.05 eV on a centre and 1 point on a share nine times in ten, but another choice of orbitals often changes a share by 10 to 60% of itself, and typically moves a centre by 0.1 eV, or by 0.3 for an early metal's d and 0.7 for a metal's p."}, "notes": ["Our DFT code projects the states on free atoms' orbitals, made orthogonal by Löwdin's method, and our own script averages over energy, so counts and shares are approximate.", "A shell's centre is the mean energy of the middle 80% of its filled states, over all its element's atoms, and its marks are the means around their 10% and 90% points. Its count includes its share of the bonds, so a formally empty shell has one too.", "Energies are from the Fermi level, and states are counted down to −12 eV, or −17 for Y 4d, Ga 4s and Ga 4p. A shell may have gaps between its marks, so its centre is a mean and needn't be a level. Weight in a distant band can pull a mark far out, and the centre too.", "Densities of states are of both spins, and are converged to about 5%, except beside narrow peaks and in dips. Those at the Fermi level are averaged over about 0.1 eV, so beside a steep edge they take in its tail.", "The rest of the states lies in shells that aren't named, such as most elements' outer s, or in no orbital, as between the atoms. Most metals' empty p shells aren't projected on, so their neighbours' counts and shares take in part of that weight.", "The d shell of Y is wide enough to take in part of the neighbours' states, so its weight in the filled states and at the Fermi level can be too high.", "These states are calculated without spin–orbit coupling, which would split Pt 5d."], "caution": "The crystal's structure or ground state is in some doubt; see the notes after the results.", "values": {"filled_shells": {"Y 4d": {"electrons_per_atom": 2.0, "centre_eV": -2.77, "lower_mark_eV": -6.5, "upper_mark_eV": -0.3}, "Pt 5d": {"electrons_per_atom": 8.9, "centre_eV": -3.64, "lower_mark_eV": -4.8, "upper_mark_eV": -2.4}, "Ga 4s": {"electrons_per_atom": 1.2, "centre_eV": -6.8, "lower_mark_eV": -8.6, "upper_mark_eV": -2.0}, "Ga 4p": {"electrons_per_atom": 2.3, "centre_eV": -2.87, "lower_mark_eV": -5.7, "upper_mark_eV": -0.4}}, "states_at_the_fermi_level_per_eV_per_atom": 0.52, "mean_states_per_eV_per_atom_in_ranges_from_the_fermi_level": {"−1.5 to 0 eV": 0.5, "−0.3 to 0 eV": 0.52, "0 to 0.3 eV": 0.54, "0 to 1.5 eV": 0.43}, "shares_at_the_fermi_level_percent": {"Y 4d": 37, "Ga 4p": 36, "Pt 5d": 14, "Ga 4s": 3, "the rest": 10}, "states_at_the_fermi_level_per_eV_per_atom_of_its_element": {"Y 4d": 0.58, "Pt 5d": 0.22, "Ga 4s": 0.042, "Ga 4p": 0.56}}, "structure": {"cell": {"a": 6.942, "b": 4.419, "c": 7.605}, "sites": [["Y", "4c", 0.0126, 0.25, 0.2008], ["Pt", "4c", 0.281, 0.25, 0.9052], ["Ga", "4c", 0.1761, 0.25, 0.5777]], "relaxed_in": "r²SCAN", "starting_structure": "a calculated one from the Materials Project"}, "ground_state": {"method": "r²SCAN", "program": "our DFT code", "energy_above_hull_meV_per_atom": 0, "magnetic_order": "none"}, "notes_on_the_results": {"notes": ["Within 1.5 eV of the Fermi level the density of states, per eV and atom and averaged over about 0.1 eV, is highest (0.68) at −0.65 eV. It stays above half of that from −1.23 to +0.93 eV. Within 1.5 eV of the Fermi level it is lowest (0.23) at the lower end of that range.", "The remaining notes are on the crystal's structure and ground state.", "Learned potentials relaxed some other structures of this formula and put them higher, and DFT didn't calculate them, so one may still be lower."]}, "run_times": {"this_property": ["Our DFT code, r²SCAN single point with density of states (12 atoms, 200 k-points, 1,350-point k-mesh for the density of states): 21 s on 16 vCPUs (AMD EPYC)."]}}